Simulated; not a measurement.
{"formula": "Ta2O5", "space_group": "C2/c", "property": "a dopant's or impurity's charge states, levels and formation energy", "of": {"defect": "interstitial Ru"}, "series": ["Guests between the atoms in Ta2O5 (C2/c)", "Ru between the atoms in different crystals"], "results": {"r²SCAN": {"method": {"name": "r²SCAN supercell at one k-point, searched from several starting structures in PBEsol, with more supplied afterwards, corrected for its size, and set against HSE06's band edges", "program": "VASP 6.6.1 for the supercells and the alignment of the band edges, and our DFT code for the host's permittivities, gap in HSE06 and competing phases, with our own scripts for the search, the relaxations and the size correction", "known_error": "As it's run here, against 10 measured levels of interstitials (all in Si or Ge), this method was 0.08 eV off on average, or 7% of the gap (18% at worst), where guessing mid-gap is 27% off. Any that it didn't find in the gap (2) count as at its edge. That passed our mark. As it's run here, against 33 measured levels of 4d and 5d metals on a site (21 in Si or Ge), this method was 0.18 eV off on average, or 14% of the gap (35% at worst), and mostly too high, where guessing mid-gap is 26% off. Any that it didn't find in the gap (5) count as at its edge. That passed our mark. The tests of the method as it's run here weren't blind: the calculation, and our rules for which values count, were refined after results on those cases had been seen, though nothing was fitted to them. Formation energies were checked only for 8 interstitial 3d metals in Si, and were 0.43 eV (16%) from measured ones on average, and mostly too low.", "formation_energies": "They are VASP's, all lowered by 0.10 eV, which is our DFT code's difference from it on single points at a charge of +2, each with its own elements. That is because VASP's PAW files here are lighter. At a charge of +7 the shifted energy still lies about 0.29 eV above our DFT code's."}, "values": {"host_band_gap_in_HSE06_eV": 4.74, "stable_charges": [7, 5, 4, 3, 2, 0], "further_charges_may_be_stable": true, "transition_levels": [{"charges": "+7/+5", "above_valence_band_eV": 0.62, "below_conduction_band_eV": 4.12}, {"charges": "+5/+4", "above_valence_band_eV": 1.63, "below_conduction_band_eV": 3.11}, {"charges": "+4/+3", "above_valence_band_eV": 2.01, "below_conduction_band_eV": 2.73}, {"charges": "+3/+2", "above_valence_band_eV": 2.2, "below_conduction_band_eV": 2.54}, {"charges": "+2/0", "above_valence_band_eV": 4.0, "below_conduction_band_eV": 0.74}], "formation_energy_with_fermi_level_at_valence_band_top_eV": {"+7": -11.47, "+6": -10.59, "+5": -10.23, "+4": -8.6, "+3": -6.59, "+2": -4.4, "0": 3.6}, "formation_energy_with_fermi_level_in_mid_gap_eV": 0.34, "growth_for_these_energies": {"favours_the_defect": "most", "chemical_potentials_from_elements_at_0_K_eV": {"Ru": 0.0}, "in_equilibrium_with": ["elemental Ru"]}, "unpaired_electrons": {"+7": 1, "+5": 3, "+4": 2, "+3": 1, "+2": 0, "0": 0}, "capture_of_a_carrier": {"charge_before": 3, "captures": "electron", "zero_phonon_line_eV": 2.54, "relaxation_energy_eV": 0.88, "mean_phonon_energy_meV": 62, "huang_rhys_factor": 14.3, "classical_barrier_to_nonradiative_capture_eV": 0.78, "emission_peak_if_radiative_eV": 1.66, "emission_width_at_300_K_eV": 0.6}}, "bader_charges": {"method": "Bader's partition of r²SCAN's density in our DFT code, on VASP's structures and spins, in units of e. They are usually much smaller than formal charges.", "by_the_cell's_charge": {"+7": {"guest": 2.46, "nearest_neighbours": [{"element": "O", "count": 6, "mean_charge": -0.97, "in_the_perfect_crystal": -1.23}]}, "+5": {"guest": 2.13, "nearest_neighbours": [{"element": "O", "count": 6, "mean_charge": -1.12, "in_the_perfect_crystal": -1.19}]}, "+4": {"guest": 1.85, "nearest_neighbours": [{"element": "O", "count": 6, "mean_charge": -1.15, "in_the_perfect_crystal": -1.19}]}, "+3": {"guest": 1.54, "nearest_neighbours": [{"element": "O", "count": 6, "mean_charge": -1.18, "in_the_perfect_crystal": -1.19}]}, "+2": {"guest": 1.22, "nearest_neighbours": [{"element": "O", "count": 6, "mean_charge": -1.19, "in_the_perfect_crystal": -1.19}]}, "0": {"guest": 0.68, "nearest_neighbours": [{"element": "O", "count": 5, "mean_charge": -1.18, "in_the_perfect_crystal": -1.17}]}}}, "second_code": {"method": "Our DFT code repeated the stable states in r²SCAN as single points on VASP's structures and spins, with its own PAW files and its own energies of the elements. It then searched each for a lower electronic state, with the spin free and the atoms held. The structures, the band edges, any change in a larger supercell and any hydrogen-like estimate are taken from the first calculation, so those aren't checked.", "levels_above_valence_band": {"(+7/+5)": {"VASP_eV": 0.62, "dft_eV": 0.69, "difference_as_percent_of_the_gap": 1.4}, "(+5/+4)": {"VASP_eV": 1.63, "dft_eV": 1.67, "difference_as_percent_of_the_gap": 0.9}, "(+4/+3)": {"VASP_eV": 2.01, "dft_eV": 2.06, "difference_as_percent_of_the_gap": 1.2}, "(+3/+2)": {"VASP_eV": 2.2, "dft_eV": 2.25, "difference_as_percent_of_the_gap": 1.2}, "(+2/0)": {"VASP_eV": 4.0, "dft_eV": 4.02, "difference_as_percent_of_the_gap": 0.5}}, "formation_energy_from_the_elements_in_mid_gap": {"VASP_eV": 0.45, "dft_eV": 0.34, "difference_as_percent": -22.7}, "search_by_charge": {"+7": "It found no state more than 0.05 eV lower.", "+5": "It found no state more than 0.05 eV lower.", "+4": "It found no state more than 0.05 eV lower.", "+3": "It found no state more than 0.05 eV lower.", "+2": "It found no state more than 0.05 eV lower.", "0": "It found no state more than 0.05 eV lower."}}, "g0w0": {"method": "Our DFT code ran G₀W₀ from r²SCAN, without spin–orbit coupling, on the host's own cell, with a k-mesh of 3×3×3, and on the defect's closed shells, with the supercell's 70 sites and one k-point. A closed shell's quasiparticle gives the level with the atoms held, and our own code corrects that for the cell's size, taking its charge as a point. VASP's energy of the relaxation that follows is added where an electron leaves, and subtracted where one arrives. A level that takes several electrons at once is the mean of its steps. These levels weren't converged in the cell's size or checked against measurements, and a d or f level can depend strongly on the functional from which G₀W₀ starts.", "host's_gap_eV": 4.9, "levels": {"(+3/+2)": {"r²SCAN's_level_as_percent_of_HSE06's_gap": 46, "G₀W₀'s_level_above_its_valence_band_eV": 2.19, "as_percent_of_its_gap": 45, "steps": [{"from_charge": 2, "to_charge": 3, "G₀W₀'s_level_with_the_atoms_held_eV": 1.26, "r²SCAN's_relaxation_energy_eV": 0.93}]}}}}, "HSE06": {"method": {"name": "HSE06 supercell at one k-point, with the atoms relaxed from where r²SCAN left them after a search in PBEsol, and from the structures that were supplied afterwards, and corrected for its size", "program": "Our DFT code, after the semilocal runs in VASP 6.6.1, with our own scripts for the search, the relaxations and the size correction", "known_error": "As it's run here, against 9 measured levels of interstitials (all in Si or Ge), this method was 0.13 eV off on average, or 12% of the gap (28% at worst), where guessing mid-gap is 26% off. Any that it didn't find in the gap (2) count as at its edge. That missed our pass mark, since it lacked over a fifth of the levels. It gave no value for 1 more. As it's run here, against 33 measured levels of 4d and 5d metals on a site (21 in Si or Ge), this method was 0.12 eV off on average, or 10% of the gap (32% at worst), and mostly too high, where guessing mid-gap is 26% off. Any that it didn't find in the gap (6) count as at its edge. That passed our mark. The tests of the method as it's run here weren't blind: the calculation, and our rules for which values count, were refined after results on those cases had been seen, though nothing was fitted to them."}, "values": {"host_band_gap_eV": 4.75, "stable_charges": [7, 5, 4, 3, 2, 0], "further_charges_may_be_stable": true, "transition_levels": [{"charges": "+7/+5", "above_valence_band_eV": 0.32, "below_conduction_band_eV": 4.43}, {"charges": "+5/+4", "above_valence_band_eV": 1.39, "below_conduction_band_eV": 3.36}, {"charges": "+4/+3", "above_valence_band_eV": 1.98, "below_conduction_band_eV": 2.77}, {"charges": "+3/+2", "above_valence_band_eV": 2.25, "below_conduction_band_eV": 2.5}, {"charges": "+2/0", "above_valence_band_eV": 4.14, "below_conduction_band_eV": 0.61}], "capture_of_a_carrier": {"charge_before": 3, "captures": "electron", "zero_phonon_line_eV": 2.5, "relaxation_energy_eV": 0.93, "mean_phonon_energy_meV": 66, "huang_rhys_factor": 14.2, "classical_barrier_to_nonradiative_capture_eV": 0.66, "emission_peak_if_radiative_eV": 1.57, "emission_width_at_300_K_eV": 0.63}}}, "DD-RSH-CAM": {"method": {"name": "DD-RSH-CAM supercell at one k-point, with the atoms relaxed from where r²SCAN left them after a search in PBEsol, and from the structures that were supplied afterwards, and corrected for its size", "program": "Our DFT code, after the semilocal runs in VASP 6.6.1, with our own scripts for the search, the relaxations and the size correction", "known_error": "As it's run here, against 9 measured levels of interstitials (all in Si or Ge), this method was 0.23 eV off on average, or 20% of the gap (54% at worst), and mostly too high, where guessing mid-gap is 26% off. Any that it didn't find in the gap (2) count as at its edge. That missed our pass mark, since it lacked over a fifth of the levels. It gave no value for 1 more. As it's run here, against 31 measured levels of 4d and 5d metals on a site (21 in Si or Ge), this method was 0.17 eV off on average, or 13% of the gap (32% at worst), and mostly too high, where guessing mid-gap is 25% off. Any that it didn't find in the gap (6) count as at its edge. That passed our mark. It gave no value for 2 more. The tests of the method as it's run here weren't blind: the calculation, and our rules for which values count, were refined after results on those cases had been seen, though nothing was fitted to them."}, "values": {"host_band_gap_eV": 5.64, "stable_charges": [7, 5, 4, 3, 2, 1, 0], "further_charges_may_be_stable": true, "transition_levels": [{"charges": "+7/+5", "above_valence_band_eV": 1.08, "below_conduction_band_eV": 4.57}, {"charges": "+5/+4", "above_valence_band_eV": 1.87, "below_conduction_band_eV": 3.78}, {"charges": "+4/+3", "above_valence_band_eV": 2.55, "below_conduction_band_eV": 3.09}, {"charges": "+3/+2", "above_valence_band_eV": 2.94, "below_conduction_band_eV": 2.7}, {"charges": "+2/+1", "above_valence_band_eV": 4.87, "below_conduction_band_eV": 0.77}, {"charges": "+1/0", "above_valence_band_eV": 4.89, "below_conduction_band_eV": 0.76}], "capture_of_a_carrier": {"charge_before": 2, "captures": "hole", "zero_phonon_line_eV": 2.94, "relaxation_energy_eV": 1.08, "mean_phonon_energy_meV": 65, "huang_rhys_factor": 16.7, "classical_barrier_to_nonradiative_capture_eV": 0.8, "emission_peak_if_radiative_eV": 1.86, "emission_width_at_300_K_eV": 0.68}}}}, "agreement": "The functionals r²SCAN, HSE06 and DD-RSH-CAM agree that this defect can turn positive (a donor level), but not on its charges: in r²SCAN and HSE06 it is stable at a charge of +7, +5, +4, +3, +2 and 0; in DD-RSH-CAM at +7, +5, +4, +3, +2, +1 and 0. A level counts here however deep it is, and needn't dope the crystal. Further charges may be stable in each. Of the levels that can be compared, (+7/+5) differs most: r²SCAN, HSE06 and DD-RSH-CAM put it 13%, 7% and 19% of the way up their gaps, and differ by 12% of the gap. These results aren't independent: they share the structures that were supplied, the hybrids otherwise start from r²SCAN's structures and spins, or from each other's, and try no other charge, and r²SCAN takes HSE06's band edges.", "formation_energy_from_the_elements_in_mid_gap": {"about": "The guest comes from its element at 0 K, and any atom that it replaces returns to its own, so no compound limits their chemical potentials. The Fermi level is in the middle of HSE06's gap, and each method has its own lowest charge there. The elements have r²SCAN's structures and magnetic orders in each method, but for weak moments and moves worth under 0.05 eV, and any change that r²SCAN found in a larger supercell is added in each. Unless it's noted otherwise, the r²SCAN and rev-vdW-DF2 values are VASP's, shifted by our DFT code's difference from it on single points in r²SCAN. The HSE06 value comes from the same code and supercells as its levels, with no dispersion forces. The rev-vdW-DF2 value comes from single points in VASP on r²SCAN's structures and spins, at each charge within 0.5 eV of the lowest in r²SCAN. HSE06's and rev-vdW-DF2's formation energies haven't been checked against measurements. HSE06's value rests on elemental Ru, and a hybrid is poorly suited to a metal with partly filled d bands.", "r²SCAN": {"program": "VASP, shifted towards our DFT code", "charge": 2, "energy_eV": 0.34}, "HSE06": {"program": "our DFT code", "charge": 2, "energy_eV": -0.13, "by_charge_with_fermi_level_at_valence_band_top_eV": {"+7": -11.14, "+5": -10.5, "+4": -9.1, "+3": -7.13, "+2": -4.88, "0": 3.41}}, "rev-vdW-DF2": {"program": "VASP, shifted towards our DFT code", "charge": 2, "energy_eV": 0.48}, "agreement": {"on_the_sign": "they disagree", "spread_eV": 0.61, "spread_as_percent_of_the_mean_size": 193}}, "explaining_quantities": {"about": "These are for the first supercell, and the charges that came out stable, except those whose energy is only an estimate. Each functional relaxes from the last one's structure, and stops once it's predicted to gain under 8 meV more (16 in r²SCAN, after its first step), so distances may be a few hundredths of an Å off its own minimum, or still the last one's. One k-point can split bonds that should be equal, by as much as 6% for a soft centre in a narrow gap, and so a splitting of that size doesn't show a real distortion. A guest's move off its site may be false too. Orbitals are Kohn–Sham ones at the supercell's one k-point, which misses the band edges, and count from that functional's own valence-band top with no correction for the cell's charge, so they aren't transition levels. The nearest atoms needn't all be bonded.", "host_band_edges_on_r²SCAN's_structure_with_the_mean_potentials_aligned": {"r²SCAN": {"valence_band_top_eV": 0.0, "conduction_band_bottom_eV": 3.63}, "HSE06": {"valence_band_top_eV": -0.72, "conduction_band_bottom_eV": 4.02}}, "host_static_permittivity_in_r²SCAN_principal_values": [20.1, 29.1, 47.3], "r²SCAN": {"moments_and_shares": "within VASP's atomic spheres", "by_charge": {"+7": {"no_atom_moved_in_this_functional": true, "nearest_atoms_Å": {"O": [1.79, 1.81, 1.89, 1.9, 2.0, 2.01]}, "largest_move_of_a_host_atom_Å": 2.79, "the_cell's_moment_μB": 1, "moment_on_the_guest_μB": 0.75, "highest_filled_orbital": {"eV": -0.16, "percent_on_the_guest": 0}, "lowest_empty_orbital": {"eV": 0.64, "percent_on_the_guest": 47}}, "+5": {"nearest_atoms_Å": {"O": [1.9, 1.91, 1.92, 1.95, 1.99, 2.03]}, "largest_move_of_a_host_atom_Å": 0.3, "the_cell's_moment_μB": 3, "moment_on_the_guest_μB": 2.01, "highest_filled_orbital": {"eV": 0.04, "percent_on_the_guest": 38}, "lowest_empty_orbital": {"eV": 1.55, "percent_on_the_guest": 69}}, "+4": {"nearest_atoms_Å": {"O": [1.92, 1.97, 1.98, 2.02, 2.02, 2.04]}, "largest_move_of_a_host_atom_Å": 0.27, "the_cell's_moment_μB": 2, "moment_on_the_guest_μB": 1.47, "highest_filled_orbital": {"eV": 1.12, "percent_on_the_guest": 67}, "lowest_empty_orbital": {"eV": 1.93, "percent_on_the_guest": 71}}, "+3": {"nearest_atoms_Å": {"O": [1.99, 1.99, 2.02, 2.05, 2.08, 2.08]}, "largest_move_of_a_host_atom_Å": 0.21, "the_cell's_moment_μB": 1, "moment_on_the_guest_μB": 0.8, "highest_filled_orbital": {"eV": 1.25, "percent_on_the_guest": 70}, "lowest_empty_orbital": {"eV": 2.12, "percent_on_the_guest": 73}}, "+2": {"nearest_atoms_Å": {"O": [2.05, 2.05, 2.07, 2.08, 2.09, 2.1]}, "largest_move_of_a_host_atom_Å": 0.2, "the_cell's_moment_μB": 0, "highest_filled_orbital": {"eV": 1.33, "percent_on_the_guest": 69}, "lowest_empty_orbital": {"eV": 3.67, "percent_on_the_guest": 9}}, "0": {"nearest_atoms_Å": {"O": [2.01, 2.08, 2.11, 2.14, 2.29]}, "largest_move_of_a_host_atom_Å": 0.39, "the_cell's_moment_μB": 0, "highest_filled_orbital": {"eV": 2.54, "percent_on_the_guest": 58}, "lowest_empty_orbital": {"eV": 3.69, "percent_on_the_guest": 4}}}}, "HSE06": {"moments_and_shares": "Hirshfeld's and Voronoi's, in our DFT code", "by_charge": {"+7": {"nearest_atoms_Å": {"O": [1.75, 1.81, 1.86, 1.88, 1.99, 2.0]}, "largest_move_of_a_host_atom_Å": 2.79, "the_cell's_moment_μB": 1, "moment_on_the_guest_μB": 0.87, "highest_filled_orbital": {"eV": -0.15, "percent_on_the_guest": 0}, "lowest_empty_orbital": {"eV": 1.59, "percent_on_the_guest": 41}}, "+5": {"nearest_atoms_Å": {"O": [1.89, 1.89, 1.89, 1.94, 1.96, 2.01]}, "largest_move_of_a_host_atom_Å": 0.29, "the_cell's_moment_μB": 3, "moment_on_the_guest_μB": 1.99, "highest_filled_orbital": {"eV": -0.12, "percent_on_the_guest": 16}, "lowest_empty_orbital": {"eV": 2.75, "percent_on_the_guest": 59}}, "+4": {"nearest_atoms_Å": {"O": [1.9, 1.95, 1.97, 2.0, 2.02, 2.02]}, "largest_move_of_a_host_atom_Å": 0.29, "the_cell's_moment_μB": 2, "moment_on_the_guest_μB": 1.45, "highest_filled_orbital": {"eV": 0.95, "percent_on_the_guest": 55}, "lowest_empty_orbital": {"eV": 3.28, "percent_on_the_guest": 61}}, "+3": {"nearest_atoms_Å": {"O": [1.97, 1.99, 2.02, 2.05, 2.06, 2.07]}, "largest_move_of_a_host_atom_Å": 0.21, "the_cell's_moment_μB": 1, "moment_on_the_guest_μB": 0.78, "highest_filled_orbital": {"eV": 1.15, "percent_on_the_guest": 58}, "lowest_empty_orbital": {"eV": 3.56, "percent_on_the_guest": 61}}, "+2": {"nearest_atoms_Å": {"O": [2.04, 2.05, 2.07, 2.08, 2.09, 2.09]}, "largest_move_of_a_host_atom_Å": 0.18, "the_cell's_moment_μB": 0, "highest_filled_orbital": {"eV": 1.35, "percent_on_the_guest": 61}, "lowest_empty_orbital": {"eV": 4.82, "percent_on_the_guest": 4}}, "0": {"nearest_atoms_Å": {"O": [2.0, 2.07, 2.1, 2.17, 2.31]}, "largest_move_of_a_host_atom_Å": 0.41, "the_cell's_moment_μB": 0, "highest_filled_orbital": {"eV": 2.78, "percent_on_the_guest": 51}, "lowest_empty_orbital": {"eV": 4.83, "percent_on_the_guest": 2}}}}, "DD-RSH-CAM": {"moments_and_shares": "Hirshfeld's and Voronoi's, in our DFT code", "by_charge": {"+7": {"nearest_atoms_Å": {"O": [1.85, 1.85, 1.9, 1.99, 1.99, 2.01]}, "largest_move_of_a_host_atom_Å": 2.79, "the_cell's_moment_μB": 1, "moment_on_the_guest_μB": 1.99, "highest_filled_orbital": {"eV": -0.15, "percent_on_the_guest": 1}, "lowest_empty_orbital": {"eV": 3.67, "percent_on_the_guest": 2}}, "+5": {"nearest_atoms_Å": {"O": [1.88, 1.88, 1.88, 1.94, 1.95, 2.0]}, "largest_move_of_a_host_atom_Å": 0.31, "the_cell's_moment_μB": 3, "moment_on_the_guest_μB": 2.12, "highest_filled_orbital": {"eV": -0.2, "percent_on_the_guest": 1}, "lowest_empty_orbital": {"eV": 3.82, "percent_on_the_guest": 60}}, "+4": {"nearest_atoms_Å": {"O": [1.9, 1.92, 1.97, 1.99, 1.99, 2.02]}, "largest_move_of_a_host_atom_Å": 0.3, "the_cell's_moment_μB": 2, "moment_on_the_guest_μB": 1.53, "highest_filled_orbital": {"eV": 0.86, "percent_on_the_guest": 55}, "lowest_empty_orbital": {"eV": 4.48, "percent_on_the_guest": 60}}, "+3": {"nearest_atoms_Å": {"O": [1.95, 2.0, 2.02, 2.04, 2.05, 2.06]}, "largest_move_of_a_host_atom_Å": 0.22, "the_cell's_moment_μB": 1, "moment_on_the_guest_μB": 0.82, "highest_filled_orbital": {"eV": 1.22, "percent_on_the_guest": 57}, "lowest_empty_orbital": {"eV": 4.87, "percent_on_the_guest": 57}}, "+2": {"nearest_atoms_Å": {"O": [2.03, 2.06, 2.07, 2.08, 2.08, 2.1]}, "largest_move_of_a_host_atom_Å": 0.18, "the_cell's_moment_μB": 0, "highest_filled_orbital": {"eV": 1.42, "percent_on_the_guest": 62}, "lowest_empty_orbital": {"eV": 5.74, "percent_on_the_guest": 2}}, "+1": {"nearest_atoms_Å": {"O": [2.03, 2.07, 2.12, 2.13, 2.31, 2.34]}, "largest_move_of_a_host_atom_Å": 0.16, "the_cell's_moment_μB": 1, "moment_on_the_guest_μB": 0.81, "highest_filled_orbital": {"eV": 2.79, "percent_on_the_guest": 55}, "lowest_empty_orbital": {"eV": 5.73, "percent_on_the_guest": 3}}, "0": {"nearest_atoms_Å": {"O": [2.0, 2.06, 2.09, 2.18, 2.32]}, "largest_move_of_a_host_atom_Å": 0.4, "the_cell's_moment_μB": 0, "highest_filled_orbital": {"eV": 3.03, "percent_on_the_guest": 51}, "lowest_empty_orbital": {"eV": 5.74, "percent_on_the_guest": 1}}}}}, "structure": {"host": {"relaxed_in": "r²SCAN", "relaxed_by": "our DFT code", "cell": {"a": 12.823, "b": 4.867, "c": 5.535, "beta": 103.8}, "sites": [["Ta", "8f", 0.1403, 0.2463, 0.2657], ["O", "4e", 0, 0.1033, 0.25], ["O", "8f", 0.1103, 0.4453, 0.9752], ["O", "8f", 0.2049, 0.0705, 0.6276]], "starting_structure": "a calculated one from the Open Quantum Materials Database"}, "defect_in_r²SCAN": {"supercell_vectors_Å": [[6.411, -7.301, 0.028], [-7.755, -2.434, 5.341], [-5.068, -7.301, -5.397]], "the_16_nearest_atoms_from_the_guest_by_charge_Å": {"+7": [["O", 0.77, -1.4, -0.8], ["O", -0.75, 1.41, 0.84], ["O", -0.19, 0.86, -1.67], ["O", -1.69, -0.81, -0.33], ["O", 1.84, 0.6, 0.52], ["O", 0.16, -0.84, 1.83], ["Ta", 1.78, -0.09, 2.52], ["Ta", -2.16, -0.02, -2.36], ["O", -2.69, 1.5, -1.24], ["O", -0.87, -3.23, 1.01], ["O", -1.06, -1.54, -2.99], ["O", 0.78, 3.37, -0.79], ["Ta", 0.91, 2.5, -2.41], ["Ta", 0.84, -2.42, -2.6], ["O", -2.33, -1.52, 2.37], ["O", 2.94, -1.45, 1.71]], "+5": [["O", 0.31, -0.79, 1.7], ["O", -1.68, -0.75, -0.48], ["O", 1.01, -1.44, -0.77], ["O", -0.66, 1.7, 0.69], ["O", -0.02, 0.65, -1.88], ["O", 1.84, 0.87, 0.03], ["Ta", 1.94, 0.06, -2.13], ["Ta", 1.13, -2.65, 0.83], ["Ta", -1.94, 0.08, -2.38], ["Ta", 1.17, 2.73, 0.84], ["O", -0.69, -3.08, 0.64], ["O", 1.41, 1.65, 2.67], ["O", 2.83, -1.51, 1.31], ["O", -2.8, 1.6, -1.43], ["Ta", 0.44, 0.15, 3.51], ["O", -2.49, -1.42, 2.11]], "+4": [["O", -1.7, -0.74, -0.49], ["O", 0.32, -0.79, 1.77], ["O", 1.05, -1.45, -0.85], ["O", 1.82, 0.89, 0.04], ["O", -0.71, 1.75, 0.73], ["O", -0.05, 0.7, -1.92], ["Ta", 1.89, 0.08, -2.12], ["Ta", 1.08, -2.53, 0.8], ["Ta", -1.94, 0.13, -2.34], ["Ta", 1.09, 2.74, 0.83], ["O", -0.73, -3.05, 0.64], ["O", 2.83, -1.47, 1.31], ["O", 1.37, 1.69, 2.69], ["Ta", 0.4, 0.18, 3.5], ["O", -2.51, -1.38, 2.11], ["Ta", -2.56, -2.42, 0.59]], "+3": [["O", 1.04, -1.49, -0.81], ["O", -1.76, -0.83, -0.42], ["O", -0.72, 1.73, 0.77], ["O", 0.31, -0.81, 1.86], ["O", -0.04, 0.76, -1.94], ["O", 1.89, 0.87, 0.13], ["Ta", 1.88, 0.08, -2.0], ["Ta", 1.05, -2.49, 0.88], ["Ta", -1.89, 0.11, -2.16], ["Ta", 1.1, 2.68, 0.9], ["O", -0.74, -3.09, 0.73], ["O", 2.84, -1.49, 1.4], ["O", 1.38, 1.66, 2.78], ["O", -2.84, 1.63, -1.32], ["Ta", 0.39, 0.12, 3.56], ["Ta", -2.55, -2.43, 0.68]], "+2": [["O", -0.88, 1.69, 0.75], ["O", 0.97, -1.58, -0.87], ["O", 0.26, -0.86, 1.86], ["O", -1.84, -0.88, -0.41], ["O", 1.94, 0.79, 0.1], ["O", -0.09, 0.73, -1.96], ["Ta", 1.81, -0.02, -1.99], ["Ta", 0.98, 2.46, 0.84], ["Ta", 0.97, -2.49, 0.84], ["Ta", -1.92, 0.04, -2.11], ["O", -0.81, -3.14, 0.72], ["O", 1.31, 1.56, 2.76], ["O", 2.79, -1.56, 1.38], ["O", 0.98, 3.34, -0.77], ["O", -2.92, 1.56, -1.35], ["Ta", 0.31, 0.04, 3.57]], "0": [["O", -0.74, 1.68, 0.8], ["O", 0.02, 0.72, -1.95], ["O", 1.1, -1.62, -0.77], ["O", 0.38, -0.91, 1.91], ["O", -1.92, -1.16, -0.47], ["Ta", 1.93, -0.01, -1.75], ["Ta", 1.17, 2.25, 0.84], ["O", 2.52, 0.89, 0.1], ["Ta", -1.77, -0.06, -2.02], ["Ta", 1.1, -2.53, 0.92], ["O", -2.8, 1.48, -1.28], ["O", -0.65, -3.26, 0.8], ["O", 1.52, 1.43, 2.79], ["O", 1.15, 3.24, -0.72], ["Ta", -2.54, 2.38, 0.68], ["O", -1.06, -1.56, -3.1]]}}}, "notes": {"on all the methods": ["Charges from +7 to 0 were calculated, in a supercell of 70 atoms whose images lie 9.7 Å apart. There, at one mean-value k-point, away from Γ, VASP relaxed 135 defect structures with PBEsol, and then, with r²SCAN, the best at each charge that the defect held. A relaxation stops, often at its first step in the second functional, once it is predicted to gain under 4 meV more in the first or 8 meV in the second (16 after its first step), and that gain is counted. One that runs out of steps may have up to 50 meV left. The size correction (after Kumagai and Oba) uses a static permittivity of 20 to 47 by axis. Of the structures in PBEsol, 84 began from random places, at charges of +6, +5, +4, +3, +2, +1 and 0, and one of these came to no usable end. Where PBEsol left other forms near the best there, the lowest few were relaxed in r²SCAN too. Last, four in PBEsol began from the best structure of a nearby charge. That stage found no clearly lower state that is counted. After all that, one more structure was supplied, since other runs of ours suggested a lower state or a further stable charge. At +7 there was one that we had reached by relaxations, at this charge or others, from a starting structure with the guest in a host atom's place and that atom beside it. That one was relaxed in r²SCAN in the first supercell. At +7 it gave the only state that the defect holds by itself in r²SCAN. This study's search in PBEsol hadn't reached +7. Each form that we had reached so was also tried in PBEsol at any nearby charge where it seemed promising, and only the best were supplied.", "With r²SCAN, VASP also ran the states that are stable or nearly so in a larger supercell, of 168 atoms whose images lie 12.8 Å apart, but at a charge of +6, a carrier that was held in the first cell didn't stay localised there by our test, which can be too strict. So they all keep the first cell's energies, of which that state's is less sure than usual.", "But for what was supplied, only its likeliest places and some random ones were calculated, so a lower one may have been missed.", "A guest that takes a host atom's site, and leaves that atom between the others, can count as this defect too, but the search often misses such forms. The values aren't compared with those of the two as separate defects, which may cost less.", "At a charge of +7 it has in effect taken one Ta's site in the first supercell, so the atom without a site is the host's.", "Only the nearest neighbours are listed, so longer bonds may be left out.", "Every value leaves out spin–orbit coupling, which in r²SCAN narrows the host's gap by 0.03 eV (1%).", "The host was relaxed with its symmetry kept. On a coarser k-mesh that both codes took, VASP's gap with the supercell's PAW files differs from our DFT code's in HSE06 by −0.093 eV (−2.0%), and in DD-RSH-CAM by −0.162 eV (−2.9%). The conduction-band bottom is set by our DFT code's gap, so depths below it from VASP's cells would change by as much against VASP's own.", "DD-RSH-CAM's share of exact exchange comes from the electronic permittivity in r²SCAN, and wasn't made self-consistent. Fitted to the screening in the random-phase approximation on r²SCAN's bands, its inverse range is 1.43 Å⁻¹.", "The search can still miss a lower structure. In 91 settled defects of a random sample, twelve further random starting structures at each charge that they held lowered the least energy at some Fermi level by over 0.1 eV in 11, in r²SCAN's first supercell. The median of those falls was 0.4 eV (17% of the gap), and the largest 1.9 eV. Counting unstable charges too, 27 of 424 states fell by over 0.1 eV. This record's values include no such further random structures.", "To scale any error here, 0.1 eV is 2.1% of this crystal's gap in HSE06. The tests and other runs of ours that the methods' notes cite mostly used earlier builds of the programs."], "on r²SCAN": ["Aligned by the mean electrostatic potential, HSE06's valence-band top lies 0.72 eV below r²SCAN's, and its conduction-band bottom 0.39 eV above r²SCAN's, whose gap is 3.63 eV with the supercell's settings. Unless it is said below, a deep level stays put while those edges move, so its depth changes by that edge's shift.", "The level (+7/+5) takes more than one electron at once (negative U), and there the charge +6 lies 0.26 eV higher. The level (+2/0) takes more than one electron at once, but there the charge +1 lies 0.02 eV higher with its electron self-trapped (and its self-interaction taken out), so near that a negative U isn't shown.", "At a charge of +2, it has 6 O at 2.05 to 2.10 Å. At a charge of +3, with one unpaired electron and 76% of the atoms' spin on one Ru, it has 6 O at 1.99 to 2.08 Å. At a charge of +4, with two unpaired electrons and 76% of the atoms' spin on one Ru, it has 6 O at 1.92 to 2.04 Å. At a charge of 0, it has 5 O at 2.01 to 2.29 Å. At a charge of +5, with three unpaired electrons and 71% of the atoms' spin on one Ru, it has 6 O at 1.90 to 2.03 Å.", "At a charge of +3 the defect can capture an electron from the conduction-band bottom, which frees 2.54 eV. The atoms then move, by 3.5 amu^½ Å in mass-weighted distance, and give 0.88 eV to phonons, so the emission peaks at 1.66 eV. Of that relaxation, 0.26 eV is the correction for the cell's size, mostly for the ions' polarisation beyond it. The motion and its forces are only those within the cell. By the forces that set off that motion, the phonons' mean energy is 62 meV, and so the Huang–Rhys factor is 14. That makes the band 0.55 eV wide at half its height in the cold, and 0.60 eV at 300 K. The two states' parabolas cross 0.78 eV up, which is the classical barrier to capture without light. Any error in HSE06's gap passes into these energies. Stiff modes rule the phonons' mean energy, so the Huang–Rhys factor is a lower bound. This isn't the light of a transition within Ru's own d or f shells, which wasn't calculated. In our tests of an earlier version of this method in GaN, emission peaks were 0.15 to 0.9 eV too low, or 4 to 26% of its gap.", "Where Ru has a partly filled d or f shell, its levels are less sure, since r²SCAN misplaces such a shell. No run was made at a negative charge, since the search stops where PBEsol shows no level of the defect's own for more electrons, so such a state isn't ruled out. At a charge of +7 the correction for the cell's size is 3.5 eV. It takes the charge as a point, and hasn't been tested here at so high a charge, so what rests on that state is less sure than usual. The study stops at a charge of +7, though the defect may have more electrons to lose. So a level may be missing, and the formation energy too high where the Fermi level is low.", "With the Fermi level at the valence-band top, the formation energy is −0.38 eV at a charge of +1. By these runs that charge is never stable.", "With the Fermi level less than 2.20 eV above the valence-band top its energy is below zero, so it would form until it had pushed the Fermi level back.", "The size correction reaches 3.5 eV, so the energy at a charge of +7, +6, +5 and +4 is less sure. The level (+7/+5) lies inside r²SCAN's own valence band, and would leave the gap if it moved with that edge to HSE06's. By this method, the last hole at a charge of +7 is bound hardly more deeply, if at all, than one that traps itself in the perfect crystal, which gains 0.50 eV with its self-interaction avoided. So it may belong or pass to the host, and that charge may not be stable. The charge +3 is stable by only 0.09 eV, which is within this method's error, so it may not be stable at all. Its structure at a charge of +7 isn't described here, and may differ by bonds that are broken or made. In such a compound of Ta, HSE06's gap may be too wide as well as too narrow, and the levels' depths err with it. The edges' error also passes into the formation energies of charged states, and of those with a shallow or localised carrier.", "The chemical potentials rest on energies at 0 K in r²SCAN, by our DFT code, of the elements, the host and any competing phases, each relaxed within its symmetry and searched for lower magnetic states in small cells. Those phases were picked from lists of known and predicted crystals by earlier calculations and learned potentials' estimates, so one may have been missed. Unmeasured cells that seem to be only the host with a little of the guest weren't counted."], "on HSE06": ["Our DFT code then relaxed the perfect cell and nine of the defect's structures in HSE06, on the same lattice. The perfect cell's atoms moved by up to 0.04 Å, which gained 0.10 eV, and the defect's structures were given the same moves beforehand. The valence-band top and the gap of 4.75 eV are HSE06's by our DFT code for the crystal's own cell, whose atoms were relaxed likewise, but on a k-mesh and with its symmetry kept. That widened the gap by 0.01 eV.", "At each structure's end our DFT code searched for a lower electronic state, with the net spin free. The atoms were held in that search, so it can miss a state that is lower only once they have moved. For the states that count it found none more than 0.03 eV lower.", "Last, this hybrid relaxed the defect straight from each supplied structure. At +7 that gave the state that counts, whose gain on relaxing is from there.", "As the Fermi level rises through the gap, the defect's charge goes from +7 to +5, then +4, then +3, then +2, then 0. (+7/+5) lies 0.32 eV above the valence-band top and 4.43 eV below the conduction-band bottom. It takes more than one electron at once (negative U), and there the charge +6 lies 0.30 eV higher. (+5/+4) lies 1.39 eV above the valence-band top and 3.36 eV below the conduction-band bottom. (+4/+3) lies 1.98 eV above the valence-band top and 2.77 eV below the conduction-band bottom. (+3/+2) lies 2.25 eV above the valence-band top and 2.50 eV below the conduction-band bottom. (+2/0) lies 4.14 eV above the valence-band top and 0.61 eV below the conduction-band bottom. It takes more than one electron at once, but there the charge +1 lies 0.06 eV higher, so near that a negative U isn't shown. No negative state was found to be stable in the gap.", "Counting from the valence-band top, the study from r²SCAN's energies, in HSE06's gap of 4.74 eV on r²SCAN's structure, has (+7/+5) at 0.62 eV; (+5/+4) at 1.63 eV; (+4/+3) at 2.01 eV; (+3/+2) at 2.20 eV; (+2/0) at 4.00 eV.", "At a charge of +2, it has 6 O at 2.04 to 2.09 Å. At a charge of +3, with one unpaired electron and 77% of the atoms' spin on one Ru, it has 6 O at 1.97 to 2.07 Å. At a charge of +4, with two unpaired electrons and 73% of the atoms' spin on one Ru, it has 6 O at 1.90 to 2.02 Å. At a charge of 0, it has 5 O at 2.00 to 2.31 Å. At a charge of +5, with three unpaired electrons and 66% of the atoms' spin on one Ru, it has 6 O at 1.89 to 2.01 Å.", "The defect's own relaxation in HSE06 gained 0.13 eV at +7, 0.13 eV at +6, 0.09 eV at +5, 0.07 eV at +4, 0.04 eV at +3, 0.03 eV at +2, 0.04 eV at +1 and 0.04 eV at 0.", "At a charge of +3 the defect can capture an electron from the conduction-band bottom, which frees 2.50 eV. The atoms then move, by 3.4 amu^½ Å in mass-weighted distance, and give 0.93 eV to phonons, so the emission peaks at 1.57 eV. Of that relaxation, 0.28 eV is the correction for the cell's size, mostly for the ions' polarisation beyond it. The motion and its forces are only those within the cell. By the forces that set off that motion, the phonons' mean energy is 66 meV, and so the Huang–Rhys factor is 14. That makes the band 0.58 eV wide at half its height in the cold, and 0.63 eV at 300 K. The two states' parabolas cross 0.66 eV up, which is the classical barrier to capture without light. Any error in HSE06's gap passes into these energies. Stiff modes rule the phonons' mean energy, so the Huang–Rhys factor is a lower bound. This isn't the light of a transition within Ru's own d or f shells, which wasn't calculated. This hybrid's light, as it's calculated here, wasn't checked against measurement.", "Where Ru has a partly filled d or f shell, its levels are less sure, since its starting structures and spins come mostly from semilocal functionals, and a hybrid too can misplace such a shell. No run was made at a negative charge, since the search stops where PBEsol shows no level of the defect's own for more electrons, so such a state isn't ruled out. At a charge of +7 the correction for the cell's size is 1.3 eV. It takes the charge as a point, and hasn't been tested here at so high a charge, so what rests on that state is less sure than usual. The study stops at a charge of +7, though the defect may have more electrons to lose. So a level may be missing where the Fermi level is low.", "In the study in r²SCAN, the last hole at a charge of +7 is bound hardly more deeply, if at all, than one that traps itself in the perfect crystal, which gains 0.50 eV with its self-interaction avoided. So it may belong or pass to the host, and that charge may not be stable. In such a compound of Ta, HSE06's gap may be too wide as well as too narrow, and the levels' depths err with it.", "The search can miss holes that are trapped on separate anions, and the hybrid was given a further start for them only where its notes say so, on one choice of atoms. So a state with several holes may lie lower than any here, by some tenths of an eV or more, which would move or add levels on the valence band's side."], "on DD-RSH-CAM": ["Our DFT code then relaxed the perfect cell and nine of the defect's structures in DD-RSH-CAM, on the same lattice. The perfect cell's atoms moved by up to 0.07 Å, which gained 0.39 eV, and the defect's structures were given the same moves beforehand. The valence-band top and the gap of 5.64 eV are DD-RSH-CAM's by our DFT code for the crystal's own cell, whose atoms were relaxed likewise, but on a k-mesh and with its symmetry kept. That widened the gap by 0.02 eV. DD-RSH-CAM's share of exact exchange falls from 100% at short range to 19% at long range, which is the inverse of the crystal's electronic permittivity, and is half way between at 0.3 Å. Where a band edge is made of d levels whose shell isn't full, DD-RSH-CAM's gap can be far too wide: by 1 to 3 eV in the monoxides from MnO to NiO (Liu et al., 2020, J. Phys.: Condens. Matter 32, 015502). In our tests it is 0.7 eV too wide in TiO₂, whose shell is empty, and in LiCoO₂, whose cobalt has no moment, it is 6.5 eV where HSE06 gives 4.2.", "At each structure's end our DFT code searched for a lower electronic state, with the net spin free. The atoms were held in that search, so it can miss a state that is lower only once they have moved. For the states that count it found none more than 0.03 eV lower.", "Last, this hybrid relaxed the defect straight from each supplied structure. At +7 that gave the state that counts, whose gain on relaxing is from there.", "As the Fermi level rises through the gap, the defect's charge goes from +7 to +5, then +4, then +3, then +2, then +1, then 0. (+7/+5) lies 1.08 eV above the valence-band top and 4.57 eV below the conduction-band bottom. It takes more than one electron at once (negative U), and there the charge +6 lies 0.58 eV higher. (+5/+4) lies 1.87 eV above the valence-band top and 3.78 eV below the conduction-band bottom. (+4/+3) lies 2.55 eV above the valence-band top and 3.09 eV below the conduction-band bottom. (+3/+2) lies 2.94 eV above the valence-band top and 2.70 eV below the conduction-band bottom. (+2/+1) lies 4.87 eV above the valence-band top and 0.77 eV below the conduction-band bottom. (+1/0) lies 4.89 eV above the valence-band top and 0.76 eV below the conduction-band bottom. No negative state was found to be stable in the gap.", "Counting from the valence-band top, the study from r²SCAN's energies, in HSE06's gap of 4.7 eV, has (+7/+5) at 0.62 eV; (+5/+4) at 1.63 eV; (+4/+3) at 2.01 eV; (+3/+2) at 2.20 eV; (+2/0) at 4.00 eV. That puts (+7/+5) 4.12 eV, (+5/+4) 3.11 eV, (+4/+3) 2.73 eV, (+3/+2) 2.54 eV and (+2/0) 0.74 eV below HSE06's conduction-band bottom.", "At a charge of +2, it has 6 O at 2.03 to 2.10 Å. At a charge of +3, with one unpaired electron and 80% of the atoms' spin on one Ru, it has 6 O at 1.95 to 2.06 Å. At a charge of +1, with one unpaired electron and 76% of the atoms' spin on one Ru, it has 6 O at 2.03 to 2.34 Å. At a charge of +4, with two unpaired electrons and 76% of the atoms' spin on one Ru, it has 6 O at 1.90 to 2.02 Å. At a charge of 0, it has 5 O at 2.00 to 2.32 Å.", "The defect's own relaxation in DD-RSH-CAM gained 0.97 eV at +7, 0.38 eV at +6, 0.27 eV at +5, 0.19 eV at +4, 0.12 eV at +3, 0.07 eV at +2, 0.08 eV at +1 and 0.10 eV at 0.", "At a charge of +2 the defect can capture a hole from the valence-band top, which frees 2.94 eV. The atoms then move, by 3.2 amu^½ Å in mass-weighted distance, and give 1.08 eV to phonons, so the emission peaks at 1.86 eV. Of that relaxation, 0.42 eV is the correction for the cell's size, mostly for the ions' polarisation beyond it. The motion and its forces are only those within the cell. By the forces that set off that motion, the phonons' mean energy is 65 meV, and so the Huang–Rhys factor is 17. That makes the band 0.62 eV wide at half its height in the cold, and 0.68 eV at 300 K. The two states' parabolas cross 0.80 eV up, which is the classical barrier to capture without light. Any error in DD-RSH-CAM's gap passes into these energies. Stiff modes rule the phonons' mean energy, so the Huang–Rhys factor is a lower bound. This isn't the light of a transition within Ru's own d or f shells, which wasn't calculated. This hybrid's light, as it's calculated here, wasn't checked against measurement.", "Where Ru has a partly filled d or f shell, its levels are less sure, since its starting structures and spins come mostly from semilocal functionals, and a hybrid too can misplace such a shell. No run was made at a negative charge, since the search stops where PBEsol shows no level of the defect's own for more electrons, so such a state isn't ruled out. At a charge of +7 the correction for the cell's size is 1.4 eV. It takes the charge as a point, and hasn't been tested here at so high a charge, so what rests on that state is less sure than usual. The study stops at a charge of +7, though the defect may have more electrons to lose. So a level may be missing where the Fermi level is low.", "The charge +1 is stable by only 0.01 eV, which is within this method's error, so it may not be stable at all. In the study in r²SCAN, the last hole at a charge of +7 is bound hardly more deeply, if at all, than one that traps itself in the perfect crystal, which gains 0.50 eV with its self-interaction avoided. So it may belong or pass to the host, and that charge may not be stable.", "The search can miss holes that are trapped on separate anions, and the hybrid was given a further start for them only where its notes say so, on one choice of atoms. So a state with several holes may lie lower than any here, by some tenths of an eV or more, which would move or add levels on the valence band's side."]}, "run_times": ["HSE06 single point, with a search for lower states, in our DFT code, 2 runs (70 to 71 atoms): 197 to 444 s each on 8 vCPUs (AMD EPYC).", "HSE06 relaxation, with a search for lower states, in our DFT code (70 atoms): 16 s on one H200.", "HSE06 band edges of the host in our DFT code (14 atoms): 24 s on 16 vCPUs (AMD EPYC).", "HSE06 relaxation of the host's own cell in our DFT code (14 atoms): 191 s on 8 vCPUs (Intel Xeon).", "HSE06 band edges of the host in our DFT code (14 atoms): 157 s on 8 vCPUs (Intel Xeon).", "HSE06 relaxation, with a search for lower states, in our DFT code, 8 runs (71 atoms): 919 to 2,319 s each on 8 vCPUs (AMD EPYC, Intel Xeon).", "DD-RSH-CAM single point, with a search for lower states, in our DFT code, 2 runs (70 to 71 atoms): 620 to 2,086 s each on 8 vCPUs (AMD EPYC, Intel Xeon).", "DD-RSH-CAM relaxation, with a search for lower states, in our DFT code, 9 runs (70 to 71 atoms): 625 to 8,273 s each on 8 vCPUs (AMD EPYC, Intel Xeon).", "DD-RSH-CAM band edges of the host in our DFT code (14 atoms): 86 s on 16 vCPUs (AMD EPYC).", "DD-RSH-CAM relaxation of the host's own cell in our DFT code (14 atoms): 487 s on 8 vCPUs (Intel Xeon).", "DD-RSH-CAM band edges of the host in our DFT code (14 atoms): 159 s on 8 vCPUs (AMD EPYC).", "HSE06 relaxation, with a search for lower states, in our DFT code (71 atoms): 34 s on one H100.", "DD-RSH-CAM relaxation, with a search for lower states, in our DFT code (71 atoms): 75 s on one H100.", "HSE06 single point of a reference in our DFT code (2 atoms): 45 s on 8 vCPUs (AMD EPYC).", "r²SCAN single point, with a search for lower states, in our DFT code, 7 runs (70 to 71 atoms): 41 to 163 s each on 8 vCPUs (AMD EPYC, Intel Xeon).", "r²SCAN single point of a reference in our DFT code (2 atoms): 10 s on 8 vCPUs (AMD EPYC).", "G₀W₀ of the host in our DFT code (14 atoms): 18 s on 16 vCPUs (AMD EPYC).", "G₀W₀ of a doped supercell in our DFT code (71 atoms): 329 s on 16 vCPUs (Intel Xeon)."]}